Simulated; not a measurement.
{"formula": "RbK4H5", "space_group": "C2/m", "property": "orbital make-up of the electronic states", "method": {"name": "r²SCAN, with Löwdin's projections of the states", "program": "our DFT code", "known_error": "In our tests on 61 crystals, our DFT code and VASP agreed within 0.05 eV on a centre and 1 point on a share nine times in ten, but another choice of orbitals often changes a share by 10 to 60% of itself, and typically moves a centre by 0.1 eV, or by 0.3 for an early metal's d and 0.7 for a metal's p."}, "notes": ["Our DFT code projects the states on free atoms' orbitals, made orthogonal by Löwdin's method, and our own script averages over energy, so counts and shares are approximate.", "A shell's centre is the mean energy of the middle 80% of its filled states, over all its element's atoms, and its marks are the means around their 10% and 90% points. Its count includes its share of the bonds, so a formally empty shell has one too.", "Energies are from the valence-band top, and states are counted down to −12 eV, or −17 for Rb 4p and K 3p. A shell may have gaps between its marks, so its centre is a mean and needn't be a level. Weight in a distant band can pull a mark far out, and the centre too.", "The shares of the highest filled and the lowest empty state are means over any states that are degenerate with them. Those within 0.3 eV can differ, since a flatter band nearby can outweigh that state.", "These states are calculated without spin–orbit coupling, which would split Rb 4p.", "The remaining notes are on the crystal's structure and ground state.", "The gap in r²SCAN is typically 20 to 30% too narrow, by our tests."], "caution": "Some of these results are doubtful; see the notes after them.", "structure": {"cell": {"a": 13.44, "b": 4.047, "c": 9.935, "beta": 119.48}, "sites": [["Rb", "2a", 0, 0, 0], ["K", "4i", 0.1994, 0, 0.7974], ["K", "4i", 0.3998, 0, 0.5968], ["H", "2c", 0, 0, 0.5], ["H", "4i", 0.203, 0, 0.3066], ["H", "4i", 0.3954, 0, 0.106]], "relaxed_in": "r²SCAN", "starting_structure": "a calculated one from the Alexandria database"}, "values": {"filled_shells": {"Rb 4p": {"electrons_per_atom": 6.0, "centre_eV": -10.32, "lower_mark_eV": -10.5, "upper_mark_eV": -10.2}, "K 3p": {"electrons_per_atom": 6.0, "centre_eV": -12.97, "lower_mark_eV": -13.1, "upper_mark_eV": -12.9}, "H 1s": {"electrons_per_atom": 1.6, "centre_eV": -0.36, "lower_mark_eV": -0.9, "upper_mark_eV": -0.1}}, "shares_within_0.3_eV_of_the_valence_band_top_percent": {"H 1s": 91, "the rest": 9}, "shares_within_0.3_eV_of_the_conduction_band_bottom_percent": {"H 1s": 2, "the rest": 98}, "shares_of_the_highest_filled_state_percent": {"H 1s": 95, "the rest": 5}, "shares_of_the_lowest_empty_state_percent": {"the rest": 100}}, "ground_state": {"method": "r²SCAN", "program": "our DFT code", "energy_above_hull_meV_per_atom": 3, "magnetic_order": "none"}, "notes_on_the_results": {"notes": ["The highest energy at which Rb 4p holds most of the states is −10.11 eV, and the next band begins 8.20 eV above that. The highest energy at which K 3p holds most of the states is −12.81 eV, and the next band begins 2.25 eV above that.", "The rest of the states lies in shells that aren't named, such as most elements' outer s, or in no orbital, as between the atoms. At the conduction-band bottom it is so large that the named shells are a poor description. Most metals' empty p shells aren't projected on, so their neighbours' counts and shares take in part of that weight."]}, "run_times": {"this_property": ["Our DFT code, r²SCAN single point with density of states (10 atoms, 7×7×7 k-mesh, 15×15×15 k-mesh for the density of states): 33 s on 16 vCPUs (AMD EPYC)."]}}